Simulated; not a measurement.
{"step": "SiHOC(CH3)(CHC(CH3)(O))* → acac* + SiH*", "abbreviations": {"acac": "acetylacetonate, C5H7O2"}, "face": "Rh(211)", "about": "Part of a network of reactions for the thermal atomic layer deposition of Rh on itself. The slab was cut from the crystal at rev-vdW-DF2's lattice (a = 3.811 Å), and is 8.4 Å thick, with its lowest 50% of atoms held. It has (111) terraces three atoms wide, between (100) steps. In rev-vdW-DF2's tests of this slab with Cl, CO and an adatom, a finer k-mesh than the energies' moved an energy of adsorption by up to 0.02 eV (1.3%), a wider cell (where the site was the same) by 0.006 eV (0.4%), and more held layers by 0.03 eV (1.7%), where the percentages are of those energies' mean size. The clean slab has no moment in rev-vdW-DF2, but r²SCAN+rVV10 has a magnetic state that is 2 meV an atom lower, which isn't used.", "method": "Plane-wave PAW DFT in our DFT code. rev-vdW-DF2 made the structures and vibrations, from starts that learned potentials proposed, and r²SCAN+rVV10, optB88-vdW and RPBE are single points on those structures. optB88-vdW is close kin to rev-vdW-DF2, so their agreement shows little, and RPBE has no dispersion, so it binds large fragments too weakly. A star marks what is adsorbed. Each fragment is alone in its cell on a clean face, where a film that grows is crowded and rough. Energies are electronic, with no zero-point energy unless they say so. The slab is Rh72, with its lowest 36 atoms held, in a cell of 1.07 nm² by 25 Å, with a dipole correction. Its k-mesh is 2×2 shifted for structures and 3×3 for energies, which are extrapolated from a Gaussian smearing of 0.2 eV. Each energy had a search for lower electronic states. rev-vdW-DF2's also tested for a magnet, and the other methods have spin only where it found one. Wavenumbers are with the slab held still, so by the reduced mass the stretch of a bond to one of its atoms is too low, by up to about half where that atom is much the lighter. Reactants and products are each at their lowest found, and apart, from runs that aren't among those timed here. Atoms count as bonded within 1.22 times the sum of their covalent radii plus 0.1 Å, and hollows of different stacking aren't told apart.", "search": "The learned potential PET-MAD began 18 scans and 40 guesses with the bonds half made, and refined the lowest, which it also tried at 24 other places. Another learned potential climbed from 32 copies of the lowest tops. DFT tried 4 of the lowest paths, and a lower one may exist. Moves between sites and conformers are taken to be faster than the step. One calculator jumped between all these structures, which is the likely cause of any warning on its trajectory's energy.", "known_errors": ["Against 15 barriers of small molecules on Ru, Rh, Ir and NiAl, derived from measurements (three are those of functionals that match molecular beams, one of them RPBE), the mean absolute error was 0.41 eV (46% of the mean size) in rev-vdW-DF2, 0.50 (55%) in r²SCAN+rVV10, 0.35 (39%) in optB88-vdW and 0.16 (18%) in RPBE. On average rev-vdW-DF2 put the 7 from the gas 0.56 eV (77%) too low, the 5 splittings on the surface 0.29 eV (31%) too low and the 3 recombinations 0.28 eV (22%) too high. In rev-vdW-DF2, 29 differences between them of over 0.2 eV (0.87 on average) were 58% off, and 86% had the right sign. So rev-vdW-DF2 missed our pass mark (0.2 eV and 25%, with differences under 50% off and 85% right in sign). RPBE met it. Trends between faces are barely tested. No measured case had a halogen, a precursor or a large ligand, or was on Mo or a silicide.", "A random 162 steps were searched again on PET-MAD alone, about three times as hard and from another seed. In rev-vdW-DF2 its top was over 0.1 eV lower (about 14% of a typical barrier) in 24, and that much higher in 11. Only 10 of the lower ones were converged saddles that lead to the products, and those were at most 0.5 eV lower.", "As a test of the program alone, VASP made r²SCAN+rVV10 single points on the same structures for 1099 steps of smaller fragments without spin. Its barriers differed from our DFT code's by a mean 0.004 eV (0.6% of their mean size), and by at most 0.03."], "outcome": "The top is a saddle that was converged on DFT's forces, with a negative curvature along its mode. DFT relaxations from its two sides gave the structures before and after it. Those could stop at 0.05 eV/Å, so either may be a shelf and no true minimum.", "top_above_the_reactants_eV": {"rev-vdW-DF2": 0.32, "r²SCAN+rVV10": 0.49, "optB88-vdW": 0.25, "RPBE": 0.07, "range": "0.42 eV, 149% of their mean size (0.24 eV without RPBE)"}, "reaction_energy_eV": {"rev-vdW-DF2": -0.43, "r²SCAN+rVV10": -0.4, "optB88-vdW": -0.45, "RPBE": -0.77, "range": "0.37 eV, 72% of their mean size (0.05 eV without RPBE)", "signs": "agree"}, "rates": {"about": "By transition-state theory, at kT/h over the highest in free energy of the top and the two sides, with no tunnelling, diffusion or count of equivalent paths. Where two fragments meet, a constant is per site, and is to be multiplied by both coverages. The adsorbate's atoms vibrate harmonically on a rigid slab, with imaginary modes and those under 50 cm⁻¹ raised to that, which understates the entropy of what is loosely bound.", "°C": [200, 300, 400], "forward": {"rev-vdW-DF2_zero_point_change_to_the_top_eV": 0.03, "rev-vdW-DF2_prefactor_over_the_top_at_300_°C_per_s": "7.5e+12", "log10_rate_constant_per_s": {"rev-vdW-DF2": [9.1, 9.8, 10.3], "r²SCAN+rVV10": [7.2, 8.2, 8.9], "optB88-vdW": [9.8, 10.4, 10.7], "RPBE": [11.8, 12.0, 12.1], "range": [4.6, 3.8, 3.2], "range_without_RPBE": [2.6, 2.2, 1.8]}}, "backward": {"rev-vdW-DF2_zero_point_change_to_the_top_eV": -0.02, "rev-vdW-DF2_prefactor_over_the_top_at_300_°C_per_s": "7.2e+12", "log10_rate_constant_per_s": {"rev-vdW-DF2": [5.1, 6.5, 7.5], "r²SCAN+rVV10": [3.6, 5.2, 6.4], "optB88-vdW": [5.6, 6.9, 7.8], "RPBE": [4.1, 5.7, 6.8], "range": [2.0, 1.7, 1.4], "range_without_RPBE": [2.0, 1.7, 1.4]}}}, "in_rev-vdW-DF2": {"apart": {"SiHOC(CH3)(CHC(CH3)(O))*": "O to 1 Rh; C to 1 Rh (×2); Si to 5 Rh; H to 1 Rh", "acac*": "O to 1 Rh (×2); C to 1 Rh (×2)", "SiH*": "Si to 5 Rh"}, "along_the_path": {"before": {"eV_against_the_top_on_the_structures_mesh": -0.28, "parting_O14–Si15_Å": 1.69, "bonded": "C to 1 Rh (×3); O to 1 Rh; Si to 2 Rh"}, "top": {"eV_against_the_top_on_the_structures_mesh": 0.0, "parting_O14–Si15_Å": 2.19, "bonded": "C to 1 Rh (×2); O to 1 Rh; Si to 5 Rh"}, "after": {"eV_against_the_top_on_the_structures_mesh": -0.25, "parting_O14–Si15_Å": 3.26, "bonded": "C to 1 Rh (×2); O to 1 Rh (×2); Si to 5 Rh"}}, "at_the_top": {"bonds_to_the_slab_Å": {"C5–Rh(s)": [2.17], "O6–Rh(s)": [2.07], "C7–Rh(s)": [2.16], "Si15–Rh(s)": [2.36, 2.41, 2.59, 2.68, 2.76]}, "own_bonds_Å": {"C1–C5": 1.51, "C5–O6": 1.33, "C5–C7": 1.46, "C7–C9": 1.46, "C9–C10": 1.5, "C9–O14": 1.27, "O14–Si15": 2.19, "Si15–H16": 1.5}, "bader_charge_e": 0.15, "bader_charges_e": {"C1": 0.02, "C5": 0.6, "O6": -1.02, "C7": -0.14, "C9": 0.83, "C10": -0.0, "O14": -1.17, "Si15": 1.38}, "work_function_eV": {"clean": 5.15, "with_it": 4.66}, "d_band_centre_of_the_bonded_atoms_when_clean_eV": -1.71, "largest_move_of_a_slab_atom_Å": 0.11, "wavenumbers_cm-1": "144i 59 74 84 85 120 157 168 190 198 204 299 308 313 362 399 401 496 536 569 587 722 775 816 885 963 979 988 991 1133 1234 1258 1318 1343 1355 1370 1399 1410 1419 1463 2076 2862 2919 2966 2980 2987 3025 3054", "structure_Å": "C1 0.00 0.00 2.70; H2 0.19 -0.97 2.22; H3 0.26 -0.10 3.77; H4 -1.07 0.24 2.62; C5 0.87 1.07 2.09; O6 2.16 0.77 1.94; C7 0.37 2.44 2.02; H8 -0.68 2.57 2.34; C9 1.14 3.68 2.03; C10 2.60 3.67 2.37; H11 2.80 3.05 3.25; H12 3.16 3.21 1.53; H13 2.95 4.70 2.51; O14 0.58 4.80 1.83; Si15 -1.13 5.53 0.68; H16 -1.31 6.36 1.91; Rh(s) 0.47 1.61 0.03; Rh(s) 2.57 -0.10 0.11; Rh(s) -2.27 6.72 -1.33; Rh(s) -0.14 5.01 -1.40; Rh(s) 0.16 7.58 -0.64; Rh(s) -1.64 3.28 0.00; Rh(s) -3.67 4.99 0.03"}}, "run_times": ["a search for a fragment's poses with the learned potential PET-MAD (88 atoms): 904 s on 16 vCPUs (AMD EPYC).", "a search for a step's saddles with the learned potential PET-MAD (88 atoms): 1,557 s on 16 vCPUs (AMD EPYC).", "rev-vdW-DF2 search for a saddle and its ends in our DFT code, with the learned potential PET-MAD choosing the steps, 2 runs (88 atoms): 584 to 5,856 s each on 16 vCPUs (AMD EPYC, Intel Xeon).", "rev-vdW-DF2 relaxation of a slab in our DFT code (72 atoms): 34 s on 16 vCPUs (AMD EPYC).", "rev-vdW-DF2 single point on a slab in our DFT code, with a search for lower electronic states, 3 runs (72 to 88 atoms): 25 to 363 s each on 16 vCPUs (AMD EPYC).", "r²SCAN+rVV10 single point on a slab in our DFT code, with a search for lower electronic states, 2 runs (72 to 88 atoms): 122 to 322 s each on 16 vCPUs (AMD EPYC, Intel Xeon).", "optB88-vdW single point on a slab in our DFT code, with a search for lower electronic states, 2 runs (72 to 88 atoms): 38 to 83 s each on 16 vCPUs (AMD EPYC).", "RPBE single point on a slab in our DFT code, with a search for lower electronic states, 2 runs (72 to 88 atoms): 29 to 73 s each on 16 vCPUs (AMD EPYC, Intel Xeon).", "searches for saddles and their ends with a learned potential, and not DFT (88 atoms): 22 s on one shared H100.", "rev-vdW-DF2 force constants of an adsorbate by finite differences in our DFT code, 3 runs (88 atoms): 791 to 973 s each on 16 vCPUs (AMD EPYC, Intel Xeon)."]}